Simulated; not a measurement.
{"material": "Pbam Ti₉Se₂(010) on Im-3m Ta(110)", "family": "joints between two conductors", "design": {"substrate": "Ta", "film": "Ti9Se2", "fit": 1}, "method": "One abrupt interface between two stoichiometric slabs in vacuum, at 0 K, with the film strained to the substrate. Indices are on the axes of each space group's standard setting. Each crystal was relaxed beforehand in r²SCAN+rVV10 in VASP. The learned potential PET-MAD ranked its faces and endings, and with D3 chose the arrangement, and but for magnetic metals and some other magnets set the film's thinning and inner displacements and each slab's far face, which DFT holds as they are. r²SCAN+rVV10 in our DFT code (PAW, 480 eV, dipole correction) relaxed up to 6 Å on each side of the interface, and the same atoms of each slab alone, for up to three pairs of endings. The values are those of the pair with the highest work of separation less the cost of its two cuts, which is the potential's less what the bare slabs gain in DFT.", "check_against_measurements": {"summary": "The works were compared with published values for 30 pairs. The 6 pairs of solid elements, whose values rest on estimated surface energies, were 0.27 J/m² off (root mean square), but the 24 of a metal on a carbide, nitride or boride, mostly measured as liquid drops and then raised by 28% (the median by which the solid metals' calculated surface energies exceed their liquids' measured surface tensions), were 1.3 J/m² too high on average, and their differences hardly beat predicting none (1.15 against 1.26 J/m²). The work functions of 41 faces, nearly all of elements, were 0.31 eV off, and 0.11 eV too low on average. Works between other compounds, and the distance, are unchecked. About a fifth of the library was added after this comparison: most of its magnets, ordered alloys and semimetals, every crystal of over 24 atoms, and those with Pr, Nd or a noble gas.", "properties": {"work of separation": {"bar": "missed, with an error in a change of 1.18 J/m², against a bar of 0.45 and 1.44 for predicting no change", "least_change_taken_as_resolved": "1.45 J/m²"}, "contact potential": {"bar": "missed, with an error in a change of 0.41 eV, against a bar of 0.30 and 0.82 for predicting no change", "least_change_taken_as_resolved": "0.45 eV"}}}, "warnings": ["Nothing tests how far the two crystals would react in time, or whether this interface could be grown. Other faces, endings or oxygen contents can give very different values."], "substrate": {"formula": "Ta", "space_group": "Im-3m", "lattice_lengths_A": [3.294, 3.294, 3.294], "face": "(110)", "cells_in_the_ending": 1, "outer_planes_before_relaxing": "Ta, Ta at 2.3 Å", "bare_work_function_eV": 4.98}, "film": {"formula": "Ti9Se2", "space_group": "Pbam", "lattice_lengths_A": [6.796, 15.381, 3.469], "face": "(010)", "cells_in_the_ending": 1, "outer_planes_before_relaxing": "TiSe, Ti at 1.1 Å, Ti at 2.0 Å, Ti at 2.4 Å", "on_the_relaxed_bare_face": "each element's outermost atom lies at a depth of 0.0 Å for Se and 0.3 Å for Ti", "note": "The lattice lengths are the unstrained crystal's, and the bare levels the strained film's.", "bare_work_function_eV": 4.0}, "fit": "4 cells of Ti₉Se₂(010) on 12 of Ta(110), with [100] along [001], in 92.1 Å² and 148 atoms; the film is strained by +0.7% and −3.1% in the plane and +0.9% along its normal", "values": {"work_of_separation_J_per_m2": 3.21, "shortest_distance_across_A": 2.56, "contact_potential_eV": -0.98}, "standard_errors": {}, "definitions": {"work_of_separation_J_per_m2": "The energy to part the interface into two relaxed slabs, with the film still strained.", "shortest_distance_across_A": "The shortest distance between an atom of the substrate and one of the film.", "contact_potential_eV": "The film's work function less the substrate's, on the bare faces that join."}, "search": ["the learned potential PET-MAD, with D3's dispersion, relaxed 32 placings, and has a work of separation of 3.49 J/m² for this one", "Ti₉Se₂ ends, before relaxing and in one cell of its face, in TiSe, Ti at 1.1 Å, Ti at 2.0 Å, Ti at 2.4 Å"], "other_endings": [], "bonding": "shortest distance across 2.56 Å (Se–Ta, the film's atom first); contacts within 1.17 times their covalent radii and 0.7 Å of both atoms' shortest: Se–Ta 10.9 per nm² at 2.56–3.05 Å, Ti–Ta 21.7 per nm² at 2.66–3.35 Å", "structure": {"cell_A": [[-3.804, -5.379, 0.0], [11.411, -8.069, 0.0], [0.0, 0.0, 38.4]], "symbols": "Ta Ta Ta Ta Ta Ta Ta Ta Ta Ta Ta Ta Ta Ta Ta Ta Ta Ta Ta Ta Ta Ta Ta Ta Ta Ta Ta Ta Ta Ta Ta Ta Ta Ta Ta Ta Ta Ta Ta Ta Ta Ta Ta Ta Ta Ta Ta Ta Ta Ta Ta Ta Ta Ta Ta Ta Ta Ta Ta Ta Ti Se Ti Ti Ti Ti Ti Ti Ti Se Ti Ti Se Ti Ti Ti Ti Ti Ti Ti Se Ti Ti Se Ti Ti Ti Ti Ti Ti Ti Se Ti Ti Se Ti Ti Ti Ti Ti Ti Ti Se Ti Ti Se Ti Ti Ti Ti Ti Ti Ti Se Ti Ti Se Ti Ti Ti Ti Ti Ti Ti Se Ti Ti Se Ti Ti Ti Ti Ti Ti Ti Se Ti Ti Se Ti Ti Ti Ti Ti Ti Ti Se Ti", "substrate_atoms": 60, "positions_from_the_learned_potential_A": [[-0.95, -5.38, 6.65], [0.0, -4.04, 8.86], [-0.95, -5.38, 11.22], [0.01, -4.03, 13.57], [-0.94, -5.48, 15.79], [-1.9, -2.69, 6.65], [-0.95, -1.35, 8.86], [-1.9, -2.69, 11.22], [-0.95, -1.34, 13.55], [-1.86, -2.69, 15.84], [2.85, -8.07, 6.65], [3.8, -6.72, 8.86], [2.85, -8.07, 11.22], [3.81, -6.72, 13.57], [2.76, -8.11, 15.79], [1.9, -5.38, 6.65], [2.85, -4.04, 8.86], [1.9, -5.38, 11.22], [2.83, -4.07, 13.59], [1.94, -5.33, 15.96], [0.95, -2.69, 6.65], [1.9, -1.35, 8.86], [0.95, -2.69, 11.22], [1.9, -1.38, 13.54], [0.9, -2.64, 15.93], [0.0, -0.0, 6.65], [-2.85, -4.04, 8.86], [0.0, -0.0, 11.22], [-2.83, -4.04, 13.54], [11.37, -8.07, 15.84], [6.66, -10.76, 6.65], [7.61, -9.41, 8.86], [6.66, -10.76, 11.22], [7.62, -9.4, 13.56], [6.72, -10.67, 15.71], [5.71, -8.07, 6.65], [6.66, -6.72, 8.86], [5.71, -8.07, 11.22], [6.66, -6.72, 13.55], [5.71, -8.03, 15.84], [4.76, -5.38, 6.65], [5.71, -4.04, 8.86], [4.75, -5.38, 11.22], [5.68, -4.06, 13.53], [4.83, -5.42, 15.93], [3.8, -2.69, 6.65], [0.95, -6.72, 8.86], [3.8, -2.69, 11.22], [0.96, -6.72, 13.57], [3.74, -2.79, 15.85], [8.56, -8.07, 6.65], [9.51, -6.72, 8.86], [8.56, -8.07, 11.22], [5.71, -12.1, 13.55], [8.61, -8.01, 15.96], [7.61, -5.38, 6.65], [4.75, -9.41, 8.86], [7.61, -5.38, 11.22], [4.75, -9.4, 13.55], [7.63, -5.43, 15.84], [8.25, -8.54, 31.55], [10.8, -7.95, 31.75], [8.47, -11.26, 30.82], [5.93, -11.82, 29.9], [9.92, -9.21, 29.5], [7.43, -9.71, 28.79], [7.8, -12.2, 27.85], [8.96, -7.55, 27.45], [9.25, -10.15, 26.57], [10.71, -8.09, 25.65], [6.62, -10.87, 25.49], [8.52, -8.18, 24.2], [8.81, -10.78, 24.04], [7.35, -12.85, 23.13], [7.06, -10.23, 22.28], [9.74, -9.51, 21.88], [9.27, -7.11, 20.83], [7.95, -11.98, 20.42], [7.82, -9.15, 19.88], [10.27, -8.83, 18.43], [8.62, -10.83, 18.2], [6.11, -11.58, 18.16], [-0.31, -2.48, 31.55], [2.24, -1.9, 31.75], [-0.09, -5.21, 30.82], [-2.63, -5.77, 29.9], [1.36, -3.15, 29.5], [-1.13, -3.66, 28.79], [-0.76, -6.15, 27.85], [0.4, -1.49, 27.45], [0.69, -4.1, 26.57], [2.15, -2.04, 25.65], [-1.94, -4.82, 25.49], [-0.04, -2.12, 24.2], [0.25, -4.73, 24.04], [-1.21, -6.79, 23.13], [-1.49, -4.17, 22.26], [1.14, -3.46, 21.86], [0.79, -1.04, 20.78], [-0.52, -5.81, 20.26], [-0.73, -3.06, 19.8], [2.03, -2.59, 18.58], [0.28, -4.5, 17.94], [-2.31, -5.26, 18.18], [2.54, -4.5, 31.55], [5.09, -3.92, 31.75], [2.76, -7.22, 30.82], [0.22, -7.79, 29.9], [4.22, -5.17, 29.5], [1.72, -5.68, 28.79], [2.1, -8.17, 27.85], [3.25, -3.51, 27.45], [3.54, -6.12, 26.57], [5.01, -4.06, 25.65], [0.91, -6.84, 25.49], [2.81, -4.14, 24.2], [3.1, -6.75, 24.04], [1.64, -8.81, 23.13], [1.35, -6.19, 22.25], [4.0, -5.49, 21.86], [3.62, -3.0, 20.91], [2.35, -7.82, 20.26], [2.12, -5.1, 19.79], [4.53, -4.35, 18.58], [3.31, -6.63, 17.94], [0.76, -7.02, 18.08], [5.4, -6.52, 31.55], [7.95, -5.94, 31.75], [5.62, -9.24, 30.82], [3.08, -9.8, 29.9], [7.07, -7.19, 29.5], [4.57, -7.7, 28.79], [4.95, -10.19, 27.85], [6.1, -5.53, 27.45], [6.4, -8.13, 26.57], [7.86, -6.08, 25.65], [3.76, -8.85, 25.49], [5.67, -6.16, 24.2], [5.95, -8.77, 24.04], [4.49, -10.83, 23.13], [4.21, -8.21, 22.26], [6.84, -7.46, 21.88], [6.4, -5.0, 20.79], [5.11, -9.97, 20.41], [5.0, -7.12, 19.79], [7.31, -6.73, 18.43], [5.98, -8.96, 18.18], [3.46, -9.32, 18.18]], "relaxed_positions_A": [[-0.95, -5.38, 6.65], [0.0, -4.04, 8.86], [-0.95, -5.38, 11.22], [0.0, -4.04, 13.55], [-0.96, -5.51, 15.8], [-1.9, -2.69, 6.65], [-0.95, -1.35, 8.86], [-1.9, -2.69, 11.22], [-0.94, -1.34, 13.51], [-1.85, -2.68, 15.8], [2.85, -8.07, 6.65], [3.8, -6.72, 8.86], [2.85, -8.07, 11.22], [3.8, -6.72, 13.55], [2.74, -8.13, 15.8], [1.9, -5.38, 6.65], [2.85, -4.04, 8.86], [1.9, -5.38, 11.22], [2.84, -4.06, 13.56], [1.93, -5.36, 15.94], [0.95, -2.69, 6.65], [1.9, -1.35, 8.86], [0.95, -2.69, 11.22], [1.89, -1.37, 13.51], [0.89, -2.63, 15.91], [0.0, -0.0, 6.65], [-2.85, -4.04, 8.86], [0.0, 0.0, 11.22], [-2.83, -4.05, 13.52], [11.37, -8.03, 15.84], [6.66, -10.76, 6.65], [7.61, -9.41, 8.86], [6.66, -10.76, 11.22], [7.62, -9.4, 13.56], [6.73, -10.65, 15.74], [5.71, -8.07, 6.65], [6.66, -6.72, 8.86], [5.71, -8.07, 11.22], [6.66, -6.71, 13.51], [5.7, -8.01, 15.8], [4.76, -5.38, 6.65], [5.71, -4.04, 8.86], [4.75, -5.38, 11.22], [5.68, -4.05, 13.51], [4.84, -5.42, 15.9], [3.8, -2.69, 6.65], [0.95, -6.72, 8.86], [3.8, -2.69, 11.22], [0.95, -6.73, 13.54], [3.72, -2.81, 15.85], [8.56, -8.07, 6.65], [9.51, -6.72, 8.86], [8.56, -8.07, 11.22], [5.72, -12.09, 13.54], [8.6, -8.01, 15.96], [7.61, -5.38, 6.65], [4.75, -9.41, 8.86], [7.61, -5.38, 11.22], [4.74, -9.39, 13.52], [7.66, -5.42, 15.84], [8.28, -8.48, 31.58], [10.83, -7.9, 31.78], [8.5, -11.2, 30.85], [5.96, -11.77, 29.93], [9.95, -9.15, 29.53], [7.46, -9.66, 28.82], [7.83, -12.15, 27.88], [8.99, -7.49, 27.48], [9.28, -10.1, 26.6], [10.74, -8.04, 25.69], [6.65, -10.82, 25.53], [8.55, -8.12, 24.24], [8.84, -10.73, 24.08], [7.38, -12.79, 23.16], [7.08, -10.18, 22.28], [9.76, -9.45, 21.89], [9.26, -7.11, 20.84], [7.95, -11.97, 20.48], [7.83, -9.13, 19.85], [10.28, -8.85, 18.37], [8.59, -10.86, 18.16], [6.08, -11.6, 18.21], [-0.28, -2.43, 31.58], [2.27, -1.85, 31.78], [-0.06, -5.15, 30.85], [-2.6, -5.72, 29.93], [1.39, -3.1, 29.53], [-1.1, -3.61, 28.82], [-0.73, -6.1, 27.88], [0.43, -1.44, 27.48], [0.72, -4.04, 26.6], [2.18, -1.99, 25.69], [-1.91, -4.77, 25.53], [-0.01, -2.07, 24.24], [0.28, -4.68, 24.08], [-1.18, -6.74, 23.16], [-1.46, -4.13, 22.25], [1.17, -3.39, 21.9], [0.75, -1.05, 20.78], [-0.56, -5.86, 20.34], [-0.76, -3.02, 19.78], [2.02, -2.61, 18.57], [0.26, -4.51, 17.95], [-2.32, -5.31, 18.22], [2.57, -4.45, 31.58], [5.12, -3.87, 31.78], [2.79, -7.17, 30.85], [0.25, -7.73, 29.93], [4.25, -5.12, 29.53], [1.75, -5.63, 28.82], [2.13, -8.12, 27.88], [3.28, -3.46, 27.48], [3.57, -6.06, 26.6], [5.03, -4.01, 25.69], [0.94, -6.78, 25.53], [2.84, -4.09, 24.24], [3.13, -6.69, 24.08], [1.67, -8.76, 23.16], [1.38, -6.14, 22.25], [4.06, -5.43, 21.9], [3.56, -3.06, 20.87], [2.3, -7.87, 20.33], [2.12, -5.1, 19.8], [4.5, -4.36, 18.57], [3.3, -6.65, 17.95], [0.75, -7.03, 18.09], [5.43, -6.46, 31.58], [7.98, -5.88, 31.78], [5.65, -9.19, 30.85], [3.1, -9.75, 29.93], [7.1, -7.13, 29.53], [4.6, -7.64, 28.82], [4.98, -10.13, 27.88], [6.13, -5.47, 27.48], [6.42, -8.08, 26.6], [7.89, -6.02, 25.69], [3.79, -8.8, 25.53], [5.7, -6.1, 24.24], [5.98, -8.71, 24.08], [4.52, -10.77, 23.16], [4.23, -8.16, 22.25], [6.88, -7.42, 21.89], [6.4, -5.04, 20.78], [5.11, -9.96, 20.48], [5.04, -7.12, 19.78], [7.27, -6.72, 18.38], [5.95, -8.99, 18.15], [3.4, -9.35, 18.22]], "largest_force_eV_per_A": 0.04}, "run_times": ["structure search with the learned potential PET-MAD and D3 (148 atoms): 187 s on 16 vCPUs (AMD EPYC).", "r²SCAN+rVV10 relaxation of a slab in our DFT code, 3 runs (60 to 148 atoms): 235 to 1,655 s each on 16 vCPUs (Intel Xeon).", "r²SCAN+rVV10 single point of a slab in our DFT code, 3 runs (60 to 148 atoms): 78 to 557 s each on 16 vCPUs (Intel Xeon)."]}